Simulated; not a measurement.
{"formula": "SrCuScTe3", "space_group": "P2_1/m", "property": "electric field gradients and quadrupole couplings", "method": {"name": "r²SCAN+rVV10", "program": "dft", "known_error": "In our tests on 74 crystals, 83 quadrupole couplings of various elements lay typically 10% from the measured ones, and within 25% four times in five, though small ones can be far off."}, "notes": ["The gradients are for atoms at rest. Vzz is the tensor's principal value of largest size. A coupling is the size of eQVzz/h, for the isotope's tabulated quadrupole moment Q (Stone, IAEA, INDC(NDS)-0833, 2021). A site's number counts its element's sites in the structure's order.", "Spin–orbit coupling is left out, which can move the gradients at and beside Te. In our tests it moved some heavy elements' by next to nothing, and Bi's in Bi₂Se₃ by over half.", "The remaining notes are on the crystal's structure and ground state.", "r²SCAN+rVV10 puts Cu's and Ag's filled d levels too high, so such a compound's gap is typically 0.6 to 1.1 eV too narrow, and can close."], "caution": "Some of these results are doubtful; see the notes after them.", "values": {"sites": {"Sr": {"Vzz_1e21_V_per_m2": 1.65, "asymmetry": 0.98, "isotope": "87Sr", "quadrupole_coupling_size_MHz": 12.2, "highest_NQR_line_MHz": 1.87}, "Cu": {"Vzz_1e21_V_per_m2": 1.27, "asymmetry": 0.31, "Vzz_axis": "towards a neighbouring Te", "isotope": "63Cu", "quadrupole_coupling_size_MHz": 6.77, "highest_NQR_line_MHz": 3.44}, "Sc": {"Vzz_1e21_V_per_m2": -0.93, "asymmetry": 0.13, "isotope": "45Sc", "quadrupole_coupling_size_MHz": 4.97, "highest_NQR_line_MHz": 1.06}, "Te1": {"Vzz_1e21_V_per_m2": 7.31, "asymmetry": 0.38}, "Te2": {"Vzz_1e21_V_per_m2": -2.97, "asymmetry": 0.23}, "Te3": {"Vzz_1e21_V_per_m2": -13.7, "asymmetry": 0.98}}}, "structure": {"cell": {"a": 8.759, "b": 4.228, "c": 9.541, "beta": 104.68}, "sites": [["Sr", "2e", 0.1926, 0.25, 0.2509], ["Cu", "2e", 0.0727, 0.25, 0.578], ["Sc", "2e", 0.675, 0.25, 0.1607], ["Te", "2e", 0.104, 0.25, 0.8647], ["Te", "2e", 0.5575, 0.25, 0.8408], ["Te", "2e", 0.7626, 0.25, 0.472]], "relaxed_in": "r²SCAN+rVV10", "starting_structure": "a calculated one from the Open Quantum Materials Database"}, "ground_state": {"method": "r²SCAN+rVV10", "program": "dft", "energy_above_hull_meV_per_atom": 0, "magnetic_order": "none"}, "notes_on_the_results": {"notes": ["By Löwdin's projections, Cu's d orbitals hold 9.83 electrons, and dxy + dx²−y² − (dxz + dyz)/2 − dz² is 0.00, with z along the axis of Vzz. These counts move charge from anions to cations, so they compare only between sites with like neighbours, and to about 0.03 electron. A positive imbalance makes Vzz more positive, but uneven p orbitals, which aren't counted, often outweigh it.", "Where the asymmetry is near 1, Vzz's sign and axis say little.", "The remaining notes are on the crystal's structure and ground state.", "The crystal's relaxation moved far from the starting structure."]}, "run_times": {"this_property": ["r²SCAN+rVV10 single point with electric field gradients (12 atoms, 120 k-points): 13 s on 16 vCPUs (AMD EPYC).", "r²SCAN+rVV10 single point (12 atoms, 120 k-points): 23 s on 16 vCPUs (AMD EPYC).", "Together these used 9.6 vCPU-minutes."]}}